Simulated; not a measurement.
{"formula": "AgHgUBr6", "space_group": "P-31c", "property": "a calculation that gave no result", "of": {"calculation": "a calculation of field gradients", "settings": {"element": "Hg", "spin_orbit": false}}, "method": {"name": "a calculation of field gradients, for the crystal as relaxed in r²SCAN+rVV10", "program": "dft"}, "notes": ["The remaining notes are on the crystal's structure and ground state.", "A partly filled 5f shell has several states in r²SCAN, and a calculation can end in one that is up to 0.1 eV per atom above the lowest, with another gap and another ranking of the magnetic orders.", "The ground state's moments on uranium are the spins alone, without the orbital moments that spin–orbit coupling brings. The real moments on uranium, and their order, may be quite different, or they may vanish.", "r²SCAN puts the filled 5f levels of uranium too high and the empty ones too low, so the real gap may be much wider than r²SCAN's, as it was by 1.5 to 2 eV in our tests of three dioxides.", "r²SCAN+rVV10 can choose the wrong magnetic order, or give one to a crystal that really has none."], "caution": "The crystal's structure or ground state is in some doubt; see the notes after the results.", "structure": {"cell": {"a": 7.004, "c": 13.062}, "sites": [["Ag", "2c", "1/3", "2/3", 0.25], ["Hg", "2b", 0, 0, 0], ["U", "2d", "2/3", "1/3", 0.25], ["Br", "12i", -0.0048, 0.3368, 0.622]], "relaxed_in": "r²SCAN+rVV10", "starting_structure": "a calculated one from the Alexandria database"}, "ground_state": {"method": "r²SCAN+rVV10", "program": "dft", "energy_above_hull_meV_per_atom": 98, "magnetic_order": "antiferromagnetic"}, "notes_on_the_results": {"notes": ["It was stopped before it finished.", "The remaining notes are on the crystal's structure and ground state.", "The crystal's relaxation moved far from the starting structure.", "The crystal's strongest bonds, judged by their lengths, formed layers before its relaxation, and now form a three-dimensional network."]}, "run_times": {"this_calculation": ["r²SCAN+rVV10 single point with electric field gradients, with its SCF unconverged, 2 runs (36 atoms, 128 k-points, spin-polarised, 800 eV cutoff): 1.9 to 4.0 h each on 32 vCPUs (Intel Xeon).", "r²SCAN+rVV10 single point with electric field gradients, out of memory (36 atoms, 128 k-points, spin-polarised, 800 eV cutoff): 4 s on 32 vCPUs (Intel Xeon).", "Together these used 188 vCPU-hours."]}}